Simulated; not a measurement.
{"formula": "Sc2SnSe4", "space_group": "C2/m", "property": "Mössbauer parameters", "of": {"nucleus": "119Sn"}, "method": {"name": "r²SCAN+rVV10", "program": "dft", "known_error": "In our tests its isomer shifts missed 27 measured ones by 0.12 mm/s on average, and its splittings were typically a quarter off, and too large for tin(II)."}, "notes": ["The parameters are for atoms at rest. Velocities are for the γ ray of 23.87 keV. The splitting has the sign of eQVzz, for the excited level's tabulated quadrupole moment Q of −132 mb (Stone, IAEA, INDC(NDS)-0833, 2021).", "The isomer shift is against CaSnO₃ or SnO₂, from the density at the nucleus by a straight line that is fitted to the measured shifts of 27 sites. How well it ranks similar crystals hasn't been tested.", "Spin–orbit coupling is left out, which can move the gradients at and beside Sn. In our tests it moved some heavy elements' by next to nothing, and Bi's in Bi₂Se₃ by over half."], "caution": "The crystal's structure or ground state is in some doubt; see the notes after the results.", "values": {"sites": {"Sn": {"isomer_shift_mm_per_s": 3.93, "quadrupole_splitting_mm_per_s": 0.27, "Vzz_1e21_V_per_m2": -3.21, "asymmetry": 0.34, "Vzz_axis": "at 40° to its shortest bond (to Se)"}}}, "structure": {"cell": {"a": 15.247, "b": 3.919, "c": 6.708, "beta": 114.23}, "sites": [["Sc", "4i", 0.2625, 0, 0.2759], ["Sn", "2a", 0, 0, 0], ["Se", "4i", 0.1352, 0, 0.4682], ["Se", "4i", 0.3539, 0, 0.0081]], "relaxed_in": "r²SCAN+rVV10", "starting_structure": "a guess, made by putting other elements into a known structure and scaling its cell"}, "ground_state": {"method": "r²SCAN+rVV10", "program": "dft", "energy_above_hull_meV_per_atom": 64, "magnetic_order": "none"}, "notes_on_the_results": {"notes": ["By Löwdin's projections, Sn's valence shell holds 1.91 s and 1.61 p electrons, of which the p orbital along the axis of Vzz holds 0.58 electrons, and the two across it 0.52 each on average. These counts move charge from anions to cations, so they compare only between sites with like neighbours, and to about 0.03 electron. In our tests an imbalance of under 0.2 electron followed the gradient poorly. In a few test crystals an s electron was worth about +3.6 mm/s of shift, and a p electron −0.4.", "The remaining notes are on the crystal's structure and ground state.", "Another structure of this formula, one built by analogy in space group Pnma, lies 31 meV per atom below the crystal.", "In r²SCAN+rVV10, a gap as narrow as this crystal's is often half the real one, or less."]}, "run_times": {"this_property": ["r²SCAN+rVV10 single point with electric field gradients (7 atoms, 240 k-points): 21 s on 4 vCPUs (AMD EPYC).", "r²SCAN+rVV10 single point (7 atoms, 240 k-points): 25 s on 4 vCPUs (AMD EPYC).", "Together these used 3.1 vCPU-minutes."]}}